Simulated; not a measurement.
{"formula": "Y3SeBr7", "space_group": "P3m1", "property": "Bader charges", "method": {"name": "r²SCAN+rVV10, with Bader's analysis of the density", "program": "our DFT code", "known_error": "In our tests on over 100 crystals, our DFT code's and VASP's mean charges of an element differed by 0.01 e in the median, and by about 0.3 e at most, in perchlorates, where our DFT code's match a calculation with all the electrons."}, "notes": ["A Bader charge is not an oxidation state: in a salt it's usually smaller, and in an alloy it also counts how the atoms share the space.", "Our own script averages the atoms' charges, and gives any maximum of the density on a bond between two like atoms of a non-metal or metalloid to those atoms.", "The remaining notes are on the crystal's structure and ground state.", "The gap of a halide in r²SCAN+rVV10 is typically 25 to 35% too narrow, by our tests."], "values": {"mean_charges_e": {"Y": 2.05, "Se": -1.2, "Br": -0.71}, "mean_basin_volumes_Å3": {"Y": 14.9, "Se": 39.0, "Br": 39.5}}, "structure": {"cell": {"a": 8.156, "c": 6.297}, "sites": [["Y", "3d", 0.161, 0.839, 0], ["Se", "1a", 0, 0, 0.2442], ["Br", "1b", "1/3", "2/3", 0.7384], ["Br", "3d", 0.4955, 0.5045, 0.2382], ["Br", "3d", 0.8358, 0.1642, 0.744]], "relaxed_in": "r²SCAN+rVV10", "starting_structure": "a calculated one from the Alexandria database"}, "ground_state": {"method": "r²SCAN+rVV10", "program": "our DFT code", "energy_above_hull_meV_per_atom": 26, "magnetic_order": "none"}, "run_times": {"this_property": ["Our DFT code, r²SCAN+rVV10 single point with Bader charges (11 atoms, 150 k-points): 23 s on 4 vCPUs (AMD EPYC)."]}}